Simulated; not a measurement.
{"material": "amorphous SiO₂/largely crystalline HfO₂ with an oxide layer of 50% Ag and 50% Sr, at 10.9×10¹⁴ cations/cm²", "family": "thinner and thicker dipole layers between amorphous silica and largely crystalline hafnia", "design": {"dopant": "Ag", "codopant": "Sr", "share": 50, "cations": 12}, "added_cations_1e14_per_cm2": {"Ag": 5.44, "Sr": 5.44}, "method": "Learned potentials made this structure. NEP89 quenched the two films, and PET-MAD relaxed them, and then, with every mass set to 25 u, melted the middle of the stack at 5000 K, held it at 3200 K for 4.5 ps, cooled it to 1400 K in 9 ps and then to 100 K, and relaxed it. r²SCAN at 500 eV (PAW, Γ point, dipole correction) then relaxed it for up to 12 steps, towards 0.12 eV/Å. Atoms tagged 0 stayed where the potentials put them, and those tagged 2 moved as one body. The undoped stacks' and crystalline oxides' values were calculated beforehand in the DFT code, with the same PAW files. A threshold shift is the vacuum step of a blank, which is the same stack with a layer of HfO₂, less this stack's. The blank's layer has as many cations as this one. What HSE06 adds to the blank is taken from a blank with eight. No cell was tested for whether bonds still join the silica to the hafnia.", "check_against_measurements": "At this dose the method failed its check. With La, Al and Y, mean shifts from the blank were 0.37 V off, where predicting no shift gives 0.29, though the three came out in the measured order. From the stack with no layer, which wasn't the check's zero, they were 0.20 V off. The measured values were interpolated or scaled from other doses, and the other elements and quantities are unchecked at this one. No measured shift was compared for Ag. Measured with Sr alone, in other stacks: the most negative of five caps of unknown dose (Kirsch et al., Applied Physics Letters, 2008), whose shifts were 0.25 to 0.6 V in size (Sivasubramani et al., VLSI Symposium 2007).", "limits": "There is no silicon channel, gate metal or fixed charge, and the layer was put at the interface by hand. The potentials have no explicit long-range electrostatics. PET-MAD's energies favour large dipoles more than r²SCAN's do, so it probably exaggerates differences between layers. The slab's free faces can set its gap. The melt's height is fixed by an assumed volume for each oxide, which the added thickness mostly repeats.", "note": "This is one small glass. Its step scatters from glass to glass by 0.6 to 1.2 V, depending on the layer, so only the mean of many is a prediction. A state's shares are as the DFT code divides it among the atoms, and another division would give other shares.", "zero_of_the_shifts": "The blank only adds HfO₂ to HfO₂, which should shift nothing, yet its vacuum step lies 0.41 ± 0.05 V from that of the stack with no layer, for an unknown cause. So the zero of these shifts is unsure by about that much, and those from the blank were mostly more negative than the measured ones.", "threshold_shift_of_all_cells_V": {"mean": -1.502, "standard_error": 0.084, "cells": 121, "mean_from_the_stack_with_no_layer": -1.075}, "r2SCAN": {"vacuum_step_hafnia_less_silica_eV": 0.335, "slab_gap_eV": 2.017, "highest_filled_state_shares": {"O": 0.54, "Si": 0.0, "Hf": 0.03, "Ag": 0.42, "Sr": 0.0}, "lowest_empty_state_shares": {"O": 0.42, "Si": 0.02, "Hf": 0.04, "Ag": 0.49, "Sr": 0.02}, "threshold_shift_V": -1.621, "largest_force_left_eV_per_angstrom": 0.274, "dopants": {"Ag": {"effective_coordination_number": 2.68, "oxygen_bond_angstrom": 2.241, "share_of_its_oxygens_on_Si": 0.31, "share_of_its_oxygens_on_Hf": 0.69}, "Sr": {"effective_coordination_number": 5.05, "oxygen_bond_angstrom": 2.533, "share_of_its_oxygens_on_Si": 0.42, "share_of_its_oxygens_on_Hf": 0.58}}, "Si_O_Si_bridges": 45, "oxygens_on_one_Si": 6, "O_O_bonds": 0}, "structure_from_the_learned_potentials": {"cell_angstrom": [10.5, 10.5, 30.0], "elements": "O O Si Si Si Si O Si O O O Si O O O O O O O O Si Si Si Si O O O O O O O Si O O O O O O Si O Si O O O Si Si Si Si O O Si Si Si O O O Si O O O O O O Si Si Si O O O O O O Hf O O O Hf O Hf O O Hf Hf O Hf O O O O Hf O Hf Hf O O O O O O O O O O O O O O O O Hf O O Hf Hf O Hf O O O O Hf Hf Hf O Hf Hf Hf Hf O O O O O O Hf O O O O Hf Hf O O Hf Ag O Sr O O Sr Ag Sr Sr Ag O Sr Ag O O Ag O Ag O Sr O", "tags": "010000111110011101010010010000100010011011011011111011111011000100110000112111222221222122211122112221212111111212222112121212211211222112112121111111111111111111111", "positions_angstrom": [[1.488, 1.186, 7.046], [3.77, 1.6, 9.878], [5.208, 3.607, 6.39], [2.001, 6.512, 8.611], [0.108, 1.765, 7.74], [2.524, 10.424, 6.82], [0.564, 3.67, 11.06], [8.364, 0.914, 12.071], [3.287, 3.329, 11.904], [4.308, 0.953, 12.368], [7.224, 2.125, 11.959], [10.142, 4.735, 8.04], [2.964, 9.984, 8.339], [9.999, 8.544, 9.915], [4.391, 9.655, 10.503], [8.259, 0.352, 13.565], [0.076, 7.246, 5.246], [7.656, 7.521, 13.503], [6.92, 10.474, 6.258], [6.041, 9.475, 12.534], [5.449, 0.636, 6.592], [6.545, 5.991, 6.531], [3.084, 4.045, 13.382], [3.738, 6.014, 6.255], [5.057, 3.62, 8.006], [6.747, 3.8, 9.927], [7.717, 6.801, 5.775], [5.443, 2.107, 5.913], [2.614, 6.814, 5.422], [1.752, 9.341, 5.888], [1.905, 7.229, 10.064], [5.653, 4.68, 9.069], [9.348, 0.839, 7.231], [1.266, 7.563, 7.614], [7.576, 8.062, 10.814], [9.539, 5.99, 7.219], [3.376, 6.123, 7.84], [3.464, 9.171, 13.214], [9.868, 4.745, 10.852], [9.103, 8.836, 6.361], [4.482, 9.796, 12.153], [0.207, 1.669, 9.361], [10.342, 3.314, 7.26], [9.805, 1.647, 11.933], [7.195, 3.671, 11.448], [9.23, 7.217, 6.175], [3.302, 1.816, 11.403], [6.809, 8.023, 12.262], [4.694, 5.26, 10.259], [9.244, 4.517, 9.371], [0.473, 2.061, 10.902], [4.172, 0.146, 9.217], [5.004, 5.562, 11.839], [8.614, 4.361, 11.857], [10.294, 6.227, 11.204], [0.788, 8.386, 12.27], [0.516, 7.688, 10.898], [7.96, 9.428, 8.455], [1.767, 1.3, 11.5], [8.278, 10.499, 10.773], [6.523, 4.466, 5.964], [3.907, 4.44, 5.827], [3.986, 0.092, 6.072], [8.474, 9.105, 9.961], [1.427, 7.761, 5.998], [8.323, 10.082, 7.029], [6.108, 4.445, 12.393], [3.8, 5.498, 12.928], [5.176, 6.732, 6.064], [1.083, 5.178, 8.651], [6.45, 5.825, 8.182], [5.37, 0.556, 8.212], [7.422, 1.388, 20.615], [4.38, 0.025, 18.462], [7.503, 4.28, 22.932], [8.505, 3.12, 16.018], [6.338, 10.489, 17.604], [9.306, 0.491, 20.998], [7.504, 8.061, 24.31], [0.508, 6.814, 22.729], [4.003, 4.286, 22.941], [5.754, 5.397, 23.215], [4.001, 8.064, 24.316], [10.491, 8.855, 17.622], [5.754, 0.153, 23.223], [0.503, 4.285, 22.941], [9.253, 1.515, 24.703], [0.324, 6.095, 18.834], [2.252, 1.52, 24.71], [4.003, 2.816, 24.334], [5.753, 1.517, 24.701], [0.58, 7.058, 20.663], [6.894, 3.616, 17.366], [0.346, 0.986, 18.831], [2.253, 9.212, 24.747], [2.253, 3.965, 24.754], [2.145, 5.642, 21.138], [0.133, 3.662, 17.78], [9.25, 3.96, 24.752], [0.506, 9.539, 22.931], [3.996, 1.567, 22.748], [6.181, 2.886, 20.656], [2.252, 6.77, 24.694], [5.68, 0.26, 21.117], [7.502, 1.562, 22.746], [3.917, 5.571, 18.977], [8.273, 2.438, 18.725], [7.426, 10.216, 19.316], [2.349, 8.168, 20.27], [4.531, 3.77, 20.132], [7.7, 5.077, 18.618], [3.991, 6.815, 22.73], [9.492, 9.955, 19.068], [0.505, 8.062, 24.315], [5.755, 9.208, 24.742], [2.253, 0.158, 23.228], [7.503, 9.535, 22.924], [10.029, 3.123, 20.639], [8.611, 0.187, 17.149], [4.002, 9.539, 22.931], [0.673, 7.131, 17.093], [0.503, 2.815, 24.335], [4.015, 9.921, 20.325], [9.254, 6.765, 24.683], [0.981, 1.813, 20.618], [9.253, 5.396, 23.215], [2.253, 5.402, 23.219], [3.805, 6.742, 20.6], [5.426, 5.464, 21.079], [5.756, 3.962, 24.753], [6.345, 8.857, 16.593], [9.976, 6.775, 15.601], [5.751, 6.768, 24.681], [0.505, 1.567, 22.748], [7.503, 2.813, 24.331], [2.679, 2.851, 20.198], [9.413, 5.708, 21.002], [9.252, 9.206, 24.741], [2.286, 0.235, 21.094], [9.697, 1.925, 17.132], [9.255, 0.152, 23.224], [9.611, 8.338, 20.205], [7.502, 6.809, 22.727], [9.46, 4.455, 19.349], [3.849, 3.179, 16.54], [5.539, 7.048, 11.957], [7.371, 7.122, 20.351], [6.183, 1.632, 16.526], [0.924, 1.288, 16.015], [8.548, 8.916, 15.341], [10.242, 1.09, 14.296], [2.042, 7.158, 13.814], [5.954, 1.766, 14.187], [2.316, 0.066, 14.552], [5.086, 3.32, 18.286], [4.844, 6.818, 16.963], [2.572, 0.689, 17.382], [2.46, 7.204, 16.292], [5.058, 8.211, 20.036], [1.01, 4.113, 15.837], [3.9, 3.12, 14.402], [2.132, 4.425, 18.394], [6.34, 5.005, 16.08], [8.256, 5.344, 14.584], [1.648, 4.549, 13.873]]}, "structure_after_r2SCAN": {"cell_angstrom": [10.5, 10.5, 30.0], "elements": "O O Si Si Si Si O Si O O O Si O O O O O O O O Si Si Si Si O O O O O O O Si O O O O O O Si O Si O O O Si Si Si Si O O Si Si Si O O O Si O O O O O O Si Si Si O O O O O O Hf O O O Hf O Hf O O Hf Hf O Hf O O O O Hf O Hf Hf O O O O O O O O O O O O O O O O Hf O O Hf Hf O Hf O O O O Hf Hf Hf O Hf Hf Hf Hf O O O O O O Hf O O O O Hf Hf O O Hf Ag O Sr O O Sr Ag Sr Sr Ag O Sr Ag O O Ag O Ag O Sr O", "tags": "010000111110011101010010010000100010011011011011111011111011000100110000112111222221222122211122112221212111111212222112121212211211222112112121111111111111111111111", "positions_angstrom": [[1.488, 1.186, 7.046], [3.769, 1.601, 9.833], [5.208, 3.607, 6.39], [2.001, 6.512, 8.611], [0.108, 1.765, 7.74], [2.524, 10.424, 6.82], [0.593, 3.667, 11.0], [8.434, 0.889, 12.079], [3.332, 3.334, 11.794], [4.349, 0.951, 12.312], [7.289, 2.074, 11.804], [10.142, 4.735, 8.04], [2.964, 9.984, 8.339], [9.986, 8.422, 9.806], [4.418, 9.642, 10.468], [8.222, 0.416, 13.558], [0.076, 7.246, 5.246], [7.841, 7.616, 13.427], [6.92, 10.474, 6.258], [6.052, 9.444, 12.494], [5.449, 0.636, 6.592], [6.545, 5.991, 6.531], [3.094, 4.023, 13.272], [3.738, 6.014, 6.255], [5.057, 3.62, 8.006], [6.776, 3.805, 9.876], [7.717, 6.801, 5.775], [5.443, 2.107, 5.913], [2.614, 6.814, 5.422], [1.752, 9.341, 5.888], [1.916, 7.22, 10.063], [5.653, 4.68, 9.069], [9.348, 0.839, 7.231], [1.266, 7.563, 7.614], [7.554, 8.049, 10.752], [9.539, 5.99, 7.219], [3.376, 6.123, 7.84], [3.448, 9.168, 13.119], [9.897, 4.749, 10.843], [9.103, 8.836, 6.361], [4.508, 9.791, 12.116], [0.203, 1.644, 9.347], [10.342, 3.314, 7.26], [9.848, 1.692, 11.924], [7.229, 3.629, 11.391], [9.23, 7.217, 6.175], [3.336, 1.808, 11.364], [6.878, 8.03, 12.248], [4.726, 5.286, 10.26], [9.248, 4.546, 9.369], [0.509, 2.058, 10.867], [4.172, 0.146, 9.217], [5.064, 5.52, 11.85], [8.635, 4.345, 11.827], [10.347, 6.211, 11.251], [0.744, 8.479, 12.185], [0.509, 7.69, 10.862], [7.96, 9.428, 8.455], [1.799, 1.298, 11.464], [8.459, 10.439, 10.795], [6.523, 4.466, 5.964], [3.907, 4.44, 5.827], [3.986, 0.092, 6.072], [8.502, 9.068, 9.94], [1.427, 7.761, 5.998], [8.323, 10.082, 7.029], [6.113, 4.338, 12.346], [3.83, 5.474, 12.897], [5.176, 6.732, 6.064], [1.083, 5.178, 8.651], [6.45, 5.825, 8.182], [5.37, 0.556, 8.212], [7.796, 1.546, 20.335], [4.737, 0.14, 18.19], [7.874, 4.414, 22.626], [8.858, 3.234, 15.731], [6.707, 10.557, 17.367], [9.689, 0.584, 20.702], [7.875, 8.195, 24.005], [0.88, 6.948, 22.423], [4.375, 4.42, 22.635], [6.125, 5.531, 22.909], [4.373, 8.198, 24.011], [10.853, 9.014, 17.308], [6.125, 0.286, 22.918], [0.875, 4.419, 22.635], [9.624, 1.649, 24.398], [0.646, 6.185, 18.55], [2.624, 1.654, 24.405], [4.374, 2.95, 24.029], [6.125, 1.651, 24.395], [0.948, 7.157, 20.378], [7.188, 3.69, 17.116], [0.688, 1.09, 18.55], [2.625, 9.346, 24.442], [2.624, 4.098, 24.448], [2.521, 5.759, 20.824], [0.451, 3.721, 17.594], [9.621, 4.094, 24.447], [0.877, 9.673, 22.625], [4.367, 1.701, 22.442], [6.531, 3.026, 20.371], [2.623, 6.904, 24.388], [6.049, 0.424, 20.816], [7.873, 1.696, 22.44], [4.286, 5.728, 18.675], [8.569, 2.546, 18.443], [7.78, 10.315, 19.084], [2.662, 8.271, 19.925], [4.868, 3.914, 19.903], [8.035, 5.197, 18.282], [4.363, 6.949, 22.425], [9.833, 10.059, 18.817], [0.876, 8.196, 24.01], [6.127, 9.342, 24.437], [2.625, 0.292, 22.923], [7.875, 9.669, 22.619], [10.271, 3.193, 20.371], [8.91, 0.284, 16.921], [4.373, 9.673, 22.625], [1.036, 7.276, 16.874], [0.874, 2.949, 24.03], [4.388, 10.088, 20.06], [9.626, 6.899, 24.377], [1.297, 1.938, 20.344], [9.625, 5.53, 22.909], [2.624, 5.536, 22.914], [4.165, 6.898, 20.295], [5.788, 5.61, 20.773], [6.128, 4.096, 24.448], [6.718, 8.923, 16.379], [10.418, 6.898, 15.322], [6.123, 6.902, 24.376], [0.876, 1.701, 22.442], [7.874, 2.947, 24.026], [2.985, 2.994, 19.93], [9.754, 5.826, 20.715], [9.623, 9.339, 24.435], [2.628, 0.37, 20.782], [9.992, 2.003, 16.877], [9.626, 0.286, 22.918], [9.972, 8.419, 19.885], [7.873, 6.943, 22.421], [9.757, 4.568, 19.096], [4.069, 3.188, 16.423], [5.658, 6.971, 12.043], [7.712, 7.282, 20.063], [6.515, 1.732, 16.334], [1.065, 1.236, 15.73], [8.985, 9.114, 15.082], [10.722, 2.345, 13.958], [2.048, 7.162, 13.67], [6.055, 1.859, 14.064], [2.255, 0.02, 14.421], [5.399, 3.442, 18.053], [5.179, 6.892, 16.63], [2.776, 0.673, 17.252], [2.789, 7.296, 16.029], [5.413, 8.375, 19.782], [1.238, 4.238, 15.708], [3.868, 3.093, 14.305], [2.456, 4.572, 18.205], [6.601, 5.004, 15.765], [8.575, 5.469, 14.448], [1.602, 4.484, 13.634]]}, "run_times": ["melt and quench of 2 cells with the learned potential PET-MAD, 64 runs (165 atoms): 2,866 to 7,043 s each on 4 vCPUs (AMD EPYC, Intel Xeon).", "r²SCAN relaxation, 124 runs (165 atoms): 115 to 1,288 s each on 16 vCPUs (AMD EPYC, Intel Xeon).", "HSE06 single point, 4 runs (165 atoms): 513 to 999 s each on 16 vCPUs (AMD EPYC, Intel Xeon)."]}